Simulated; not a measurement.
{"formula": "Hf", "space_group": "P6/mmm", "property": "phonon spectrum", "method": {"name": "harmonic phonons by finite displacements in r²SCAN", "program": "The DFT code for the forces and phonopy 4.13 for the interpolation, with our own scripts for the force constants and sums", "known_error": "In our tests on crystals that r²SCAN makes metals without moments, the entropy at 298 K was typically 2% from the measured one and at worst 13% too low (13 crystals), the highest optical frequency at Γ, without any longitudinal shift, typically 4% and at worst 14% (14), and the zone's boundary wasn't tested."}, "notes": ["The force constants are from frozen waves at 12 distinct wavevectors, on a superlattice that is at least 12 Å across.", "The electrons are smeared by 0.15 eV, which weakens any anomaly that comes from the Fermi surface.", "The sums over the modes are given whether or not the crystal survives to each temperature, and leave out anharmonicity, thermal expansion and the electrons' part.", "The k-points can move a metal's low modes far: in our tests a denser mesh raised one by half in one metal, and made a large imaginary one real in another.", "An instability that the Fermi surface causes between the calculated wavevectors could be missed, as could a weak one to a uniform strain.", "The Debye temperature is that of a Debye spectrum with the same mean frequency, and can lie far from the usual one, which rests on the sound waves.", "The dispersion's lines are in the reciprocal axes of the conventional cell, and run from Γ up to the wave that doubles the primitive cell. A point with * is interpolated, which is least sure for the lowest branches, and can make a real mode imaginary.", "The values leave out spin–orbit coupling."], "values": {"has_imaginary_modes": false, "highest_frequency_cm-1": 165, "optical_frequencies_at_gamma_cm-1": [74, 83, 83, 114, 114, 118], "frequencies_at_zone_boundary_cm-1": {"L": [63, 92, 95, 109, 130, 151, 152, 158, 165], "M": [64, 70, 71, 79, 97, 102, 116, 129, 132], "A": [65, 65, 69, 69, 120, 120, 136, 146, 151]}, "dispersion_cm-1": {"(ζ, 0, 0)": {"ζ = 0": [0, 0, 0, 74, 83, 83, 114, 114, 118], "ζ = 1/8*": [20, 21, 38, 75, 83, 90, 117, 119, 122], "ζ = 1/4": [40, 41, 72, 76, 83, 99, 113, 126, 136], "ζ = 3/8*": [57, 57, 76, 82, 98, 101, 106, 129, 139], "ζ = 1/2": [64, 70, 71, 79, 97, 102, 116, 129, 132]}, "(ζ, ζ, 0)": {"ζ = 0": [0, 0, 0, 74, 83, 83, 114, 114, 118], "ζ = 1/6*": [46, 48, 77, 81, 85, 98, 111, 133, 134], "ζ = 1/4": [65, 68, 77, 85, 92, 102, 108, 130, 139], "ζ = 1/3*": [76, 76, 81, 84, 84, 96, 121, 121, 141], "ζ = 1/2": [64, 70, 71, 79, 97, 102, 116, 129, 132]}, "(0, 0, ζ)": {"ζ = 0": [0, 0, 0, 74, 83, 83, 114, 114, 118], "ζ = 1/8*": [27, 27, 56, 79, 79, 88, 115, 115, 123], "ζ = 1/4": [49, 49, 70, 70, 100, 116, 119, 119, 134], "ζ = 3/8*": [63, 63, 66, 66, 120, 120, 127, 138, 146], "ζ = 1/2": [65, 65, 69, 69, 120, 120, 136, 146, 151]}}, "density_of_states": {"bin_width_cm-1": 10, "percent_of_modes": [0, 0, 0, 1, 1, 2, 8, 10, 13, 11, 6, 7, 9, 14, 11, 5, 1]}, "mean_frequency_cm-1": 107, "debye_temperature_of_the_mean_frequency_K": 205, "widest_gap_cm-1": 0, "zero_point_energy_meV_per_atom": 19.8, "vibrational_free_energy_meV_per_atom": {"50 K": 19, "100 K": 12, "200 K": -15, "298 K": -54, "600 K": -219, "1000 K": -497}, "vibrational_entropy_J_per_K_mol_atoms": {"50 K": 6.3, "100 K": 17.9, "200 K": 33.4, "298 K": 43.0, "600 K": 60.2, "1000 K": 72.9}, "isochoric_heat_capacity_J_per_K_mol_atoms": {"50 K": 12.3, "100 K": 20.4, "200 K": 23.7, "298 K": 24.4, "600 K": 24.8, "1000 K": 24.9}, "isochoric_specific_heat_at_298_K_J_per_g_K": 0.136, "mean_on_site_force_constant_N_per_m": {"Hf": 130}, "rms_displacement_along_one_axis_at_298_K_Å": {"Hf": 0.072}, "rms_displacement_along_one_axis_at_0_K_Å": {"Hf": 0.031}, "rms_displacement_by_axis_at_298_K_Å": {"Hf": {"c": 0.066, "perpendicular to c": 0.075}}}, "measured": ["Measured on Hf (hcp, P63/mmc): Debye temperature 256 K.", "Measured on Hf (phase not stated): Debye temperature 252 K (low-temperature limit, approximate).", "Measured on Hf (P63/mmc): Debye temperature 254 K.", "Measured on Hf (hexagonal, P63/mmc): heat capacity 25.73 J/(mol K).", "Measured on Hf (hexagonal, P63/mmc): heat capacity 6.15 cal/(mol K), or 25.7 J/(K·mol of atoms) (298 K).", "Measured on Hf (P63/mmc): heat capacity 25.7 J/(mol K) (298.15 K, evaluated compilation).", "Measured on Hf (P63/mmc): standard entropy 43.6 J/(mol K) (298.15 K, evaluated compilation).", "Measured on Hf (hcp, P63/mmc): standard entropy 43.56 J/(mol K) (298.15 K).", "Measured on Hf (P63/mmc): standard entropy 44 J/(mol K) (298 K)."], "structure": {"cell": {"a": 4.974, "c": 3.089}, "sites": [["Hf", "1a", 0, 0, 0], ["Hf", "2d", "1/3", "2/3", 0.5]], "relaxed_in": "r²SCAN", "starting_structure": "a calculated one from the Open Quantum Materials Database"}, "ground_state": {"method": "r²SCAN", "program": "dft", "energy_above_hull_meV_per_atom": 34, "magnetic_order": "none"}, "notes_on_the_results": {"notes": ["The zone's boundary is listed only where a wave doubles the cell. The softest mode there moves the atoms mostly perpendicular to c.", "The spectrum has no gap wider than 6 cm⁻¹.", "The remaining notes are on the crystal's structure and ground state.", "Another structure of this formula, a measured one (COD 1539076) in space group P6_3/mmc, lies 34 meV per atom below the crystal."]}, "run_times": {"this_property": ["r²SCAN single point (3 atoms, 2,880 k-points): 14 s on 4 vCPUs (AMD EPYC).", "r²SCAN single point, 6 runs: from 24 s (3 atoms, 2,880 k-points) to 2.2 min (12 atoms, 720 k-points) on 16 vCPUs (AMD EPYC), summing to 4.8 min.", "r²SCAN single point, 20 runs: from 44 s (6 atoms, 1,440 k-points) to 2.5 min (12 atoms, 720 k-points) on 16 vCPUs (AMD EPYC), summing to 34 min.", "phonopy, phonon spectrum and thermal properties from given force constants (3 atoms): 2 s on 4 vCPUs (AMD EPYC).", "phonopy, phonon density of states from given force constants (3 atoms): 1 s on 4 vCPUs (AMD EPYC).", "phonopy, phonon dispersion from given force constants (3 atoms): 1 s on 4 vCPUs (AMD EPYC).", "Together these used 10 vCPU-hours."]}}